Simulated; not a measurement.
{"formula": "Sr4MnTi3O12", "space_group": "Im-3m", "property": "band gap and magnetic moments under pressure", "method": {"name": "r²SCAN+U (U = 1.7 eV on Mn and 1.4 eV on Ti), from cells of slightly less and more volume with the shape and atoms relaxed, at 0 K", "program": "dft", "known_error": "In our tests of r²SCAN on nine mostly stiff crystals without moments, the gap's dE/d ln V was on average 1.0 eV from the measured one and its dE/dP 7 meV per GPa, though a soft crystal's error per GPa can be many times that, and those tests say nothing of a magnet's slopes."}, "notes": ["The remaining notes are on the crystal's structure and ground state.", "In our tests on oxides, the gap in r²SCAN with a U missed measured ones by 0.5 eV on average, and was about as often too wide as too narrow.", "r²SCAN+U can choose the wrong magnetic order, or give one to a crystal that really has none."], "structure": {"cell": {"a": 7.763}, "sites": [["Sr", "8c", 0.25, 0.25, 0.25], ["Mn", "2a", 0, 0, 0], ["Ti", "6b", 0, 0.5, 0.5], ["O", "12d", 0.25, 0, 0.5], ["O", "12e", 0.2462, 0, 0]], "relaxed_in": "r²SCAN+U (U = 1.7 eV on Mn and 1.4 eV on Ti)", "starting_structure": "a calculated one from the Alexandria database"}, "values": {"gap_slope_with_pressure_meV_per_GPa": 38.3, "gap_slope_with_log_volume_eV": -7.22, "least_direct_gap_slope_with_log_volume_eV": null, "log_moment_slope_with_log_volume": 0.48, "hydrostatic_bulk_modulus_GPa": 189}, "ground_state": {"method": "r²SCAN+U", "program": "dft", "energy_above_hull_meV_per_atom": 3, "band_gap_eV": 1.95, "magnetic_order": "antiferromagnetic"}, "notes_on_the_results": {"notes": ["With 2% less and more volume (steps of 0.02 in ln V), and the shape and atoms relaxed, in the same magnetic order, the pressure changes by +3.94 and −3.61 GPa, which is a bulk modulus of 189 GPa.", "The r²SCAN+U gap changes by +145 meV when squeezed and by −144 meV when stretched, so dE/d ln V is −7.22 eV and dE/dP is 38.3 meV per GPa.", "The least direct gap is given no slope, since the cell folds the bands of a smaller one.", "The integral of the spin density's size, which is 0.17 μB per atom, changes by −0.90% when squeezed and by +1.01% when stretched, so d ln m/d ln V is 0.48."]}, "run_times": {"this_property": ["r²SCAN+U relaxation in a fixed cell, 6 runs (40 atoms, 96 k-points, spin-polarised): from 43 s (1 step) to 74 s (3 steps) on 16 vCPUs (AMD EPYC), summing to 6.2 min.", "r²SCAN+U single point with band energies, 3 runs (40 atoms, 96 k-points, bands at 23 k-points, spin-polarised): 43 to 46 s each on 16 vCPUs (AMD EPYC), summing to 2.2 min.", "Together these used 2.3 vCPU-hours."]}}